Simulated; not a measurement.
{"material": "amorphous Ta₅₂Ti₄₈ oxide", "nominal_atomic_percent": {"O": 69.33, "Ta": 15.95, "Ti": 14.72}, "how_its_cells_were_made": "The learned potential PET-MAD-S 1.6 cooled 6 melts of about 100 atoms (starting temperature 3700 to 4300 K) at 81 to 94 K/ps, with its pressure corrected to DFT's, to 45% of their starting temperature, and then to 300 K in a few ps. VASP, in r²SCAN+rVV10 without spin, then relaxed each glass's atoms and volume at 0 K. Springs kept the hot anions from pairing. So fast a quench leaves more disorder than a real glass has, and the composition may really crystallise or unmix.", "cell": "Number 3 of 6. One cell's values scatter about the glass's.", "atoms_in_the_cell": {"O": 70, "Ta": 16, "Ti": 15}, "structure": {"method": "A learned potential's quench, last relaxed in r²SCAN+rVV10 by our DFT code.", "cubic_cell_side_angstrom": 10.917, "positions_angstrom": {"O": [[9.34, 6.99, 1.89], [3.26, 0.09, 4.47], [6.09, 9.76, 3.56], [4.2, 2.93, 9.66], [10.8, 4.63, 9.67], [3.76, 4.98, 1.68], [2.41, 1.08, 9.26], [10.54, 0.66, 1.15], [10.82, 6.02, 6.89], [3.8, 7.71, 8.28], [5.35, 0.73, 10.86], [8.46, 0.34, 4.21], [8.77, 2.16, 6.13], [8.4, 4.99, 5.29], [7.93, 1.38, 1.52], [8.6, 8.9, 5.84], [1.61, 7.05, 1.51], [1.59, 4.12, 5.86], [5.97, 1.86, 8.48], [4.95, 5.33, 7.09], [7.66, 6.84, 7.4], [8.98, 3.23, 0.34], [2.09, 1.12, 6.46], [1.91, 9.33, 10.59], [8.63, 6.12, 10.39], [1.52, 4.64, 3.08], [4.25, 0.33, 7.44], [7.01, 4.52, 9.02], [8.63, 4.45, 2.78], [1.47, 9.85, 7.91], [3.99, 3.08, 6.93], [1.18, 7.24, 9.18], [5.79, 1.09, 5.43], [1.25, 9.21, 2.29], [3.19, 9.14, 6.0], [7.34, 8.56, 9.62], [1.64, 7.16, 3.91], [5.27, 1.34, 2.63], [7.9, 10.87, 10.4], [2.85, 10.79, 1.74], [10.72, 0.1, 6.42], [10.27, 6.56, 4.2], [0.34, 2.64, 7.81], [3.78, 5.37, 4.44], [6.18, 6.73, 1.08], [4.59, 5.35, 9.58], [7.3, 8.96, 1.26], [7.31, 2.6, 3.64], [10.55, 2.92, 4.17], [9.22, 4.42, 7.82], [10.6, 0.22, 9.5], [10.07, 8.64, 10.84], [0.46, 8.77, 5.65], [9.75, 8.65, 8.24], [6.25, 3.93, 0.89], [1.72, 1.87, 2.67], [6.73, 3.44, 6.83], [6.06, 8.88, 6.83], [3.36, 2.58, 4.4], [0.63, 10.91, 4.11], [7.05, 7.09, 3.59], [7.77, 10.76, 7.62], [8.76, 2.14, 9.09], [4.95, 9.81, 9.27], [4.83, 9.2, 1.02], [2.42, 6.63, 6.31], [4.05, 7.65, 2.73], [9.95, 9.04, 3.37], [3.56, 7.12, 0.01], [2.32, 4.95, 8.32]], "Ta": [[6.18, 9.93, 10.7], [9.15, 1.2, 10.87], [5.29, 3.86, 8.33], [6.57, 0.67, 3.83], [5.07, 5.38, 0.5], [4.41, 9.29, 7.44], [8.81, 3.26, 4.63], [7.93, 8.69, 7.63], [7.68, 1.68, 7.64], [9.75, 10.06, 4.91], [0.9, 0.89, 8.18], [5.9, 8.16, 2.52], [2.81, 8.67, 1.14], [0.39, 8.91, 9.3], [0.53, 4.54, 7.88], [1.71, 10.32, 5.66]], "Ti": [[2.96, 6.55, 9.27], [3.48, 1.16, 3.01], [3.94, 1.59, 5.96], [3.34, 5.08, 6.19], [7.66, 3.18, 1.73], [8.67, 6.2, 3.43], [4.34, 1.14, 9.36], [8.96, 4.47, 9.76], [7.7, 5.05, 7.12], [0.19, 7.63, 2.66], [2.84, 5.99, 3.03], [0.78, 6.97, 5.6], [1.51, 3.29, 4.16], [8.53, 7.79, 0.21], [0.98, 0.18, 2.25]]}}, "density": {"method": "The volume that VASP's r²SCAN+rVV10 gave after the learned potential's quench.", "known_error": "It was 4% from the measured density (root mean square) in 45 oxide glasses and dense films.", "g_per_cm3": 6.04}, "thermal_conductivity": {"method": "Calculated by the harmonic theory of Allen and Feldman, in r²SCAN+rVV10 without spin, by our plane-wave PAW DFT code. That relaxed the cell's atoms again at its volume, to 0.003 eV/Å, and found its force constants by perturbation theory, at 500 eV and Γ. They were interpolated to 4×4×4 wavevectors, with the long-ranged forces of the Born charges. A mode's diffusivity sums its couplings to the others by the heat flux, and we gave that sum's delta function a Gaussian's standard deviation of 1.2 meV, which is four spacings of the lower half of the modes. The modes have Bose–Einstein statistics, and the structure is frozen at every temperature. Anharmonicity, the long free paths of sound waves, any electrons' heat and a film's interfaces are left out.", "known_error": "It usually reads low, and it failed its check on films. For about 55 bulk oxide glasses at room temperature, it gave a median 0.8 of the measured value, and 0.65 to 1.1 for eight in ten. About a quarter of those were measured as diffusivities, which we multiplied by our own heat capacities. For 19 oxide and nitride films the median was 0.8 too, but that range was 0.5 to 1.6, and it predicted the changes between one laboratory's films no better than assuming none. In–Zn and In–Ga–Zn oxides read 0.45 to 0.75, and no oxide of Hf or Zr could be checked. Other temperatures are nearly unchecked, and the cold values can be much lower still, as Si₃N₄'s was at 100 K.", "at_300_k_w_per_m_k": 0.785, "along_x_y_and_z_at_300_k_w_per_m_k": [0.832, 0.788, 0.737], "by_temperature_w_per_m_k": {"100 K": 0.376, "150 K": 0.527, "200 K": 0.639, "250 K": 0.723, "300 K": 0.785, "400 K": 0.868, "500 K": 0.916, "600 K": 0.946}}, "dielectric_response": {"method": "Perturbation theory in r²SCAN+rVV10 by our DFT code, on a shifted 2×2×2 mesh, with the ions' part from the harmonic modes at Γ. One soft mode can dominate that part in a cell.", "known_error": "These weren't themselves checked against measurements. In 356 oxide cells both constants were a median 2% above those of a method in VASP, whose static constant erred by about 25% against measured oxides. That one was 1.6 to 1.8 times too high for five of nine films with much La or Zr, and only 0.4 to 0.6 of the four highest measured constants, those of Nb₂O₅, SrTa₂O₆, LaLuO₃ and a bismuth borate.", "electronic_dielectric_constant": 4.76, "static_dielectric_constant": 24.9, "mean_born_charges_e": {"O": -2.56, "Ta": 6.41, "Ti": 5.11}}, "run_times": ["r²SCAN+rVV10 relaxation, perturbation theory with a field and Allen–Feldman sums in our DFT code (101 atoms): 633 s on 16 vCPUs (AMD EPYC)."]}